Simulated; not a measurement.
{"formula": "CaEuAl3O7", "space_group": "P2_1", "property": "Mössbauer parameters", "of": {"nucleus": "151Eu"}, "method": {"name": "r²SCAN", "program": "dft", "known_error": "In our tests its isomer shifts missed 26 measured ones by 1.3 mm/s on average, of a range of 14."}, "notes": ["The parameters are for atoms at rest. Velocities are for the γ ray of 21.54 keV. The coupling is eQVzz, for the ground level's tabulated quadrupole moment Q of +903 mb (Stone, IAEA, INDC(NDS)-0833, 2021).", "The isomer shift is against EuF₃, from the density at the nucleus by a straight line that is fitted to the measured shifts of 26 sites. It spreads the shifts of Eu(II) about half as widely again as they are measured. For Eu(III) it has held only in oxides and a fluoride. Beside Cl and Br, r²SCAN left that ion partly divalent, and its shift 4 mm/s too low. We haven't compared this nucleus's calculated couplings with measured ones.", "Spin–orbit coupling is left out, which can move the gradients at and beside Eu. In our tests it moved some heavy elements' by next to nothing, and Bi's in Bi₂Se₃ by over half.", "The gradients are those of the magnetic state, whose order, uneven filling of the orbitals or slight distortion can give a site a gradient or an asymmetry that the structure's symmetry forbids.", "The remaining notes are on the crystal's structure and ground state.", "r²SCAN puts Eu's filled 4f levels too high, which narrows the gap of a compound of divalent Eu or closes it, and its volume can be 5% too small. It also binds trivalent Eu too weakly, by about 0.6 eV for each Eu atom beyond its usual error, in our test against measurement.", "Beside the open 4f shell of trivalent Ce, Eu or Yb, the gap in r²SCAN usually opens at the 4f levels, and was 4 to 8 times too narrow in our tests on five oxides.", "r²SCAN can choose the wrong magnetic order, or give one to a crystal that really has none."], "caution": "The crystal's structure or ground state is in some doubt; see the notes after the results.", "values": {"sites": {"Eu": {"isomer_shift_mm_per_s": 0.8, "quadrupole_coupling_mm_per_s": null}}}, "structure": {"cell": {"a": 5.092, "b": 7.72, "c": 7.729, "beta": 89.69}, "sites": [["Ca", "2a", 0.023, 0, 0.4203], ["Eu", "2a", 0.0051, 0.6801, 0.0939], ["Al", "2a", 0.4549, 0.4859, 0.8923], ["Al", "2a", 0.463, 0.1982, 0.6054], ["Al", "2a", 0.5013, 0.8413, 0.7584], ["O", "2a", 0.1974, 0.6983, 0.3786], ["O", "2a", 0.2047, 0.9816, 0.099], ["O", "2a", 0.2843, 0.4212, 0.0826], ["O", "2a", 0.3044, 0.6878, 0.8636], ["O", "2a", 0.3037, 0.008, 0.6773], ["O", "2a", 0.3124, 0.3535, 0.7375], ["O", "2a", 0.3228, 0.2349, 0.4033]], "relaxed_in": "r²SCAN", "starting_structure": "a guess, made by putting other elements into another crystal's structure, and relaxing or resizing it with learned potentials"}, "ground_state": {"method": "r²SCAN", "program": "dft", "energy_above_hull_meV_per_atom": 24, "magnetic_order": "ferromagnetic", "kind_of_order_is_decided_in_this_method": false}, "notes_on_the_results": {"notes": ["At Eu the calculation gives a quadrupole coupling eQVzz of −23.80 mm/s, from Vzz = −18.9 at 44° to its shortest bond (to O) and η = 0.15, with Vzz in 10²¹ V/m².", "No quadrupole coupling is given as a value, since the f shell isn't half full, and this calculation can't be relied on for which of its orbitals are filled.", "No hyperfine field is given, since in our tests at Eu and Gd its contact part was 3 to 8 times the whole measured field.", "The remaining notes are on the crystal's structure and ground state.", "Its Eu has a moment of about 6 μB, which marks it as trivalent, or nearly so. The real trivalent ion has no moment in its ground state, since its orbital moment, which is left out here, cancels its spin. r²SCAN also puts its one empty majority-spin 4f level at or just above the Fermi level, which closes any real gap or makes it far too narrow.", "The magnetic order is undecided, since the lowest states are too close to rank with confidence."]}, "run_times": {"this_property": ["r²SCAN single point with electric field gradients (24 atoms, 128 k-points, spin-polarised): 2.2 min on 16 vCPUs (Intel Xeon)."]}}